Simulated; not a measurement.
{"formula": "CaZn2Sb2", "space_group": "P-3m1", "property": "point defect", "of": {"defect": "Ca on Zn's site"}, "method": {"name": "HSE06 supercell at one k-point, with the atoms held where r²SCAN+rVV10 left them after a search in PBEsol, and corrected for its size", "program": "VASP 6.6.1, with our DFT code for the band gap and the permittivities, and pydefect 0.10.1 for the correction"}, "notes": ["An electron that might trap itself beside it wasn't sought. Only the nearest neighbours are listed, so longer bonds may be left out.", "The remaining notes are on the crystal's structure and ground state.", "With spin–orbit coupling a gap in r²SCAN+rVV10 is usually too narrow, so it needn't be nearer the real one than the gap without."], "caution": "Some of these results are doubtful; see the notes after them.", "values": {"host_band_gap_eV": 0.5, "stable_charges": [0], "transition_levels": []}, "structure": {"cell": {"a": 4.42, "c": 7.413}, "sites": [["Ca", "1a", 0, 0, 0], ["Zn", "2d", "1/3", "2/3", 0.3684], ["Sb", "2d", "1/3", "2/3", 0.7422]], "relaxed_in": "r²SCAN+rVV10", "starting_structure": "a measured one from the Crystallography Open Database"}, "ground_state": {"method": "r²SCAN+rVV10", "program": "our DFT code", "energy_above_hull_meV_per_atom": 0, "magnetic_order": "none"}, "notes_on_the_results": {"notes": ["Charges from +2 to −2 were calculated, in a supercell of 50 atoms whose images lie 10.7 Å apart. There, at one mean-value k-point, away from Γ, VASP relaxed 13 defect structures with PBEsol, and then, with r²SCAN+rVV10, the best at each charge that the defect held. A relaxation stops, often at its first step in the second functional, once it is predicted to gain under 4 meV more in the first or 8 meV in the second, and that gain is counted. One that runs out of steps may have up to 50 meV left. The size correction (after Kumagai and Oba) uses a static permittivity of 19 to 22 by axis, from our DFT code's perturbation theory with r²SCAN. That functional gives this crystal a direct gap of only 0.16 eV, so the permittivity is a rough one, from a coarse k-mesh that avoids the points of high symmetry.", "VASP then ran HSE06 on one of the defect's structures and on the perfect cell, with the atoms held. Those are the states that were stable in r²SCAN or might become so, and the hybrid hasn't tested any other charge. The valence-band top is the perfect cell's highest level, moved by r²SCAN's step from its k-point to the true top, and the gap of 0.5 eV is HSE06's by our DFT code. Spin–orbit coupling is left out, and may narrow that gap by up to a few tenths of an eV.", "The defect is neutral at every Fermi level, with no level found in the gap. No positive state was found to be stable in the gap. No negative state was found to be stable in the gap.", "Counting from the valence-band top, the study from r²SCAN+rVV10's energies, in the same gap, has no level in the gap.", "At a charge of 0, it has 4 Sb at 2.91 Å and 3 Zn at 3.18 to 3.23 Å, where Zn had 4 Sb at 2.68 to 2.77 Å and 3 Zn at 3.21 Å.", "The remaining notes are on the crystal's structure and ground state.", "In r²SCAN+rVV10, a gap as narrow as this crystal's is often half the real one, or less."], "on_the_method": {"known_error": "This sort of defect wasn't checked systematically, but donors' levels deeper than 0.1 eV were 0.3 eV from measured ones on average, and anion vacancies' 0.5 eV."}}, "run_times": {"this_property": ["Our DFT code, r²SCAN single point, 2 runs (5 atoms): 6 s (75 k-points) and 7 s (375 k-points) on 4 vCPUs (AMD EPYC).", "Our DFT code, r²SCAN single point with band energies, 3 runs (5 atoms, 240 k-points): from 7 s (bands at 3 k-points) to 18 s (bands at 139 k-points) on 4 vCPUs, summing to 33 s.", "Our DFT code, HSE06 single point (5 atoms, 144 k-points): 20 s on 16 vCPUs (AMD EPYC).", "Our DFT code, HSE06 single point with band energies (5 atoms, 144 k-points, bands at 4 k-points): 43 s on 16 vCPUs (AMD EPYC).", "Our DFT code, r²SCAN single point with band energies (5 atoms, 196 k-points, bands at 4 k-points): 7 s on 4 vCPUs (AMD EPYC).", "Our DFT code, r²SCAN DFPT permittivity and Born charges with their ground state (5 atoms, 75 k-points): 2.3 min on 4 vCPUs (AMD EPYC).", "Our DFT code, r²SCAN DFPT Γ-point phonons with their ground state (5 atoms, 75 k-points): 4.5 min on 4 vCPUs (AMD EPYC).", "pydefect, finite-size charge corrections, 11 runs: 2 s each on 4 vCPUs (AMD EPYC), summing to 22 s.", "Its runs, timed or not, include those on the perfect crystal, and the semilocal search for the defect's structures."]}}